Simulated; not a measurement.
{"fragment": "Mo(CH2CHCH2)Cp(CO)", "formula": "MoC9H10O", "abbreviations": {"Cp": "cyclopentadienyl, C5H5"}, "face": "Mo(110)", "about": "Part of a network of reactions for the thermal atomic layer deposition of Mo on itself. The slab was cut from the crystal at rev-vdW-DF2's lattice (a = 3.149 Å), and is 6.7 Å thick, with its lowest 50% of atoms held. In rev-vdW-DF2's tests of this slab with Cl, CO and an adatom, a finer k-mesh than the energies' moved an energy of adsorption by up to 0.03 eV (1.5%), a wider cell (where the site was the same) by 0.02 eV (0.8%), and more held layers by 0.02 eV (0.9%), where the percentages are of those energies' mean size. ", "method": "Plane-wave PAW DFT. rev-vdW-DF2 made the structures and vibrations, from starts that learned potentials proposed, and r²SCAN+rVV10, optB88-vdW and RPBE are single points on those structures. optB88-vdW is close kin to rev-vdW-DF2, so their agreement shows little, and RPBE has no dispersion, so it binds large fragments too weakly. A star marks what is adsorbed. Each fragment is alone in its cell on a clean face, where a film that grows is crowded and rough. Energies are electronic, with no zero-point energy unless they say so. The slab is Mo100, with its lowest 50 atoms held, in a cell of 1.75 nm² by 25 Å, with a dipole correction. Its k-mesh is 2×2 shifted for structures and 3×3 for energies, which are extrapolated from a Gaussian smearing of 0.2 eV. Each energy had a search for lower electronic states. rev-vdW-DF2's also tested for a magnet, and the other methods have spin only where it found one. Free molecules and solids were relaxed in rev-vdW-DF2 too, in cells and meshes of their own, and each method has one cutoff for them and the slab. Atoms count as bonded within 1.22 times the sum of their covalent radii plus 0.1 Å, and hollows of different stacking aren't told apart. Wavenumbers are with the slab held still, so by the reduced mass the stretch of a bond to one of its atoms is too low, by up to about half where that atom is much the lighter.", "search": "The learned potential PET-MAD relaxed 112 starts, which were made by docking it at random sites. It then tried 96 changes to the lowest. Another learned potential relaxed 144 more starts. DFT relaxed 4 of the proposed structures.", "known_errors": ["Against 9 binding energies of H, O and small molecules on Ru, Rh and Ir, derived from measurements, the mean absolute error was 0.33 eV (29% of the mean size) in rev-vdW-DF2, 0.49 (43%) in r²SCAN+rVV10, 0.33 (29%) in optB88-vdW and 0.29 (25%) in RPBE. In rev-vdW-DF2, all of them were too strong. RPBE's error is mostly that of NH₃ and two alkanes, which it binds too weakly or not at all. In rev-vdW-DF2, 7 differences between them of over 0.2 eV (0.61 on average) were 25% off, and 100% had the right sign. So rev-vdW-DF2 missed our pass mark (0.2 eV and 25%, with differences under 50% off and 85% right in sign). Trends between faces are barely tested. No measured case had a halogen, a precursor or a large ligand, or was on Mo or a compound.", "In all 26 whole reactions that were checked against tabulated enthalpies (of metal halides, carbonyls and RuO₄), all four methods put the way from the gaseous precursor to the film too far uphill, by a mean 1.6 to 1.9 eV a molecule (47% to 57% of the mean size). Their spread doesn't show this error, and how it's shared among the steps is unknown.", "A random 75 early fragments were searched again, about three times as hard and from another seed. In rev-vdW-DF2 that found a state over 0.1 eV lower (3% of a mean formation energy) in 6 of them, by at most 0.8 eV. The larger ones among them had had about 50 to 65 starts on PET-MAD, where later ones have 112."], "first_starts_that_became_something_else_on_PET-MAD": {"MoH(cyclo[CCHCHCHCH])(CH2CHCH2)(CO)*": 3, "Mo(CH2CHCH)Cp(CO)* + H*": 3, "Mo(CH2CHCH2)(Cp)* + CO*": 3, "Mo(CH2CCH2)Cp(CO)* + H*": 2, "others": 2}, "formation_energy_eV": {"reaction": "Mo(solid) + 9 CH4(g) + H2O(g) → Mo(CH2CHCH2)Cp(CO)* + 14 H2(g)", "rev-vdW-DF2": 6.53, "r²SCAN+rVV10": 7.4, "optB88-vdW": 6.54, "RPBE": 9.85, "range": "3.32 eV, 44% of their mean size (0.87 eV without RPBE)", "signs": "agree"}, "in_rev-vdW-DF2": {"bonded": "Mo to 4 Mo; C to 2 Mo (×2); H to 1 Mo; C to 1 Mo; C to 3 Mo; O to 2 Mo", "bonds_to_the_slab_Å": {"Mo1–Mo(s)": [2.68, 2.75, 2.95, 3.14], "C2–Mo(s)": [2.28, 2.38], "H3–Mo(s)": [2.12], "C5–Mo(s)": [2.32, 2.44], "C7–Mo(s)": [2.27], "C20–Mo(s)": [2.2, 2.24, 2.37], "O21–Mo(s)": [2.15, 2.46]}, "own_bonds_Å": {"C2–C5": 1.47, "Mo1–C7": 2.41, "C5–C7": 1.5, "Mo1–C10": 2.35, "Mo1–C12": 2.34, "C10–C12": 1.43, "Mo1–C14": 2.37, "C12–C14": 1.42, "Mo1–C16": 2.38, "C14–C16": 1.43, "Mo1–C18": 2.38, "C10–C18": 1.43, "C16–C18": 1.42, "Mo1–C20": 2.02, "C20–O21": 1.35}, "bader_charge_e": -1.64, "bader_charges_e": {"Mo1": 0.9, "C2": -0.37, "C5": -0.26, "C7": -0.38, "C10": -0.12, "C12": -0.11, "C14": -0.13, "C16": -0.13, "C18": -0.13, "C20": -0.22, "O21": -1.09}, "work_function_eV": {"clean": 4.84, "with_it": 4.08}, "d_band_centre_of_the_bonded_atoms_when_clean_eV": -0.2, "largest_move_of_a_slab_atom_Å": 0.24, "wavenumbers_cm-1": "50 70 79 127 135 140 153 161 208 239 297 318 323 328 337 340 347 431 435 462 514 571 573 588 640 765 780 805 810 820 821 873 875 890 956 988 1001 1005 1041 1043 1048 1077 1110 1127 1153 1240 1287 1331 1351 1352 1354 1407 1414 2600 2690 2975 3000 3023 3082 3121 3131 3142 3152", "poses_and_their_eV_above_it_on_the_structures_mesh": [["Mo to 4 Mo; C to 2 Mo (×2); H to 1 Mo; C to 1 Mo; C to 3 Mo; O to 2 Mo", 0.0], ["Mo to 4 Mo; C to 1 Mo (×2); C to 3 Mo (×2); H to 1 Mo; O to 2 Mo", 0.1], ["Mo to 4 Mo; C to 2 Mo; H to 1 Mo (×2); C to 1 Mo; C to 3 Mo (×2); O to 1 Mo", 0.27]], "structure_Å": "Mo1 0.00 0.00 2.18; C2 4.45 -0.05 1.96; H3 3.90 0.92 2.12; H4 5.37 -0.02 2.56; C5 3.57 -1.22 2.12; H6 4.04 -2.10 2.59; C7 2.13 -1.08 2.48; H8 2.01 -0.14 3.09; H9 1.80 -1.95 3.06; C10 -2.00 0.34 3.37; H11 -2.77 0.99 2.97; C12 -0.92 0.74 4.21; H13 -0.72 1.75 4.54; C14 -0.15 -0.42 4.50; H15 0.75 -0.44 5.11; C16 -0.75 -1.53 3.84; H17 -0.40 -2.56 3.86; C18 -1.89 -1.07 3.15; H19 -2.61 -1.69 2.61; C20 -0.24 1.89 1.52; O21 -0.86 3.06 1.80; Mo(s) -0.71 -1.45 0.04; Mo(s) -1.63 1.08 -0.03; Mo(s) 2.04 -1.39 0.24; Mo(s) 1.22 1.20 0.03; Mo(s) 4.74 -1.37 0.12; Mo(s) 3.86 1.19 0.01; Mo(s) 0.25 3.70 0.07; Mo(s) -2.49 3.74 0.10"}, "doubts": ["Some of these results are doubtful; see the notes after them."], "notes_on_the_results": {"doubts": ["In DFT 1 of its 4 starts didn't stay whole, and the lowest of those became MoCp(CO)* + CH2CHCH2*, so this minimum may be a high and short-lived one, whose energy is no guide to how strongly the face binds it."]}, "run_times": ["a search for a fragment's poses with the learned potential PET-MAD (121 atoms): 1,028 s on 16 vCPUs (AMD EPYC).", "relaxations with a learned potential, and not DFT (121 atoms): 40 s on one shared H100.", "rev-vdW-DF2 relaxation of a slab, 5 runs (100 to 121 atoms): 112 to 1,054 s each on 16 vCPUs (AMD EPYC, Intel Xeon).", "rev-vdW-DF2 single point on a slab, with a search for lower electronic states, 4 runs (100 to 121 atoms): 64 to 792 s each on 16 vCPUs (AMD EPYC).", "r²SCAN+rVV10 single point on a slab, with a search for lower electronic states, 2 runs (100 to 121 atoms): 253 to 388 s each on 16 vCPUs (AMD EPYC).", "optB88-vdW single point on a slab, with a search for lower electronic states, 2 runs (100 to 121 atoms): 78 to 186 s each on 16 vCPUs (AMD EPYC).", "RPBE single point on a slab, with a search for lower electronic states, 2 runs (100 to 121 atoms): 63 to 126 s each on 16 vCPUs (AMD EPYC).", "rev-vdW-DF2 force constants of an adsorbate by finite differences in the DFT code, 4 runs (121 atoms): 1,379 to 1,752 s each on 16 vCPUs (AMD EPYC)."]}